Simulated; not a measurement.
{"formula": "PmCu3S3", "space_group": "R-3", "property": "relaxed structure and formation energy", "method": {"name": "r²SCAN", "program": "our DFT code", "known_error": "On compounds of trivalent lanthanides with 4f in the core in our tests, it missed measured volumes by 1.5% and five formation enthalpies by 0.1 eV per atom on average. Its competing phases and elements may have used any of our builds. Put on one zero, their energies agreed within 0.13 meV per atom in nine of ten, but about one magnetic run in fifty ended in another state."}, "notes": ["A learned potential took the relaxation's first steps, and DFT finished it. No distortion of lower symmetry was looked for, except any that an order of spins or orbitals brings, so the crystal may be unstable against one.", "The hull is built from a list of measured and predicted phases of these elements, in the same method. Most of those were relaxed by a learned potential and then loosely by DFT, which in a few left the potential's cell as it was.", "The density takes Pm's mass number as 145.", "The formation energy is relative to double hcp Pm, fcc Cu and orthorhombic S₈.", "Pm is calculated as trivalent, with its 4f electrons held in the core, so their moment and levels are left out. Its PAW file is pslibrary's, regenerated with an added f projector that was set by agreement with VASP.", "Holding 4f in the core leaves false steps in formation energy from one lanthanide to the next. The energy above the hull mostly cancels these steps. A frozen 4f shell overstates the lanthanides' contraction. In our r²SCAN tests against measured cells, insulators' volumes were typically 2% too large with Pr or Nd and 1 to 2% too small with Dy to Tm, against 0.5% too large with Y, La or Lu.", "Promethium has no stable isotope, so this crystal is radioactive.", "r²SCAN puts Cu's and Ag's filled d levels too high, so such a compound's gap is typically 0.6 to 1.1 eV too narrow, and can close."], "values": {"formation_energy_eV_per_atom": -1.004, "energy_above_hull_meV_per_atom": 16, "band_gap_eV": 1.23, "gap_is_direct": false, "least_direct_gap_eV": 1.58, "density_g_per_cm3": 5.65, "volume_Å3_per_atom": 18.13, "magnetic_order_without_4f_moments": "none", "dimensions_of_bonding": 3, "is_polar": false, "nearest_neighbours_Å": {"Cu–S": 2.32, "Pm–S": 2.82}, "neighbours": {"Pm": "6 S at 2.82 Å, 6 Cu (3 at 3.26 and 3 at 3.27 Å) and 3 Pm at 3.88 Å [PmS₆ octahedron]", "Cu": "4 S (1 at 2.32, 2 at 2.36 and 1 at 2.40 Å), 3 Cu (2 at 2.79 and 1 at 2.86 Å) and 2 Pm at 3.26 and 3.27 Å [CuS₄ tetrahedron, angles 106 to 113°]", "S": "4 Cu (1 at 2.32, 2 at 2.36 and 1 at 2.40 Å) and 2 Pm at 2.82 Å"}, "lowest_mixture_of_other_formulas": [{"formula": "PmCuS2", "space_group": "P2_1/c", "share_of_atoms": 0.571, "formation_energy_eV_per_atom": -1.617, "structure_is_by_analogy": true}, {"formula": "Cu3S2", "space_group": "P-42_1m", "share_of_atoms": 0.357, "formation_energy_eV_per_atom": -0.267, "structure_is_by_analogy": true}, {"formula": "Cu", "share_of_atoms": 0.071}], "energy_above_that_mixture_meV_per_atom": 16}, "structure": {"cell": {"a": 6.714, "c": 19.502}, "sites": [["Pm", "6c", 0, 0, 0.1665], ["Cu", "18f", -0.0004, 0.3409, 0.3768], ["S", "18f", 0.0007, 0.6703, 0.413]], "relaxed_in": "r²SCAN", "before_relaxation": {"source": "a calculated one from the Alexandria database", "space_group": "R-3", "cell": {"a": 6.752, "c": 19.51}, "sites": [["Pm", "6c", 0, 0, 0.1665], ["Cu", "18f", 0.0007, 0.3431, 0.3772], ["S", "18f", 0.0005, 0.6708, 0.4136]]}}, "notes_on_the_results": {"notes": ["Through its 6 S, Pm shares edges with 3 Pm and 6 Cu, and corners with 12 Cu. Through its 4 S, Cu shares edges with 2 Pm and 3 Cu, and corners with 4 Pm and 6 Cu (Cu–S–Cu 110 to 114°).", "Another structure of this formula, one built by analogy with a form of ErCu₃S₃, in space group P-31m, is level with the crystal, and has nearly the same volume.", "The relaxed crystal is itself among the listed phases, one built by analogy with a form of GdCu₃S₃.", "No moments survive from a start with parallel spins.", "The band gap is indirect, from Γ to the zone-boundary point k = (0.5, 0, 0.5). The least direct gap lies at Γ. Here k is in the reciprocal axes of the conventional cell."]}, "run_times": {"relaxation_and_ground_state": ["The learned potential PET-OMat, first guess at the structure, which DFT may not use (14 atoms): 9 s on 4 vCPUs (AMD EPYC).", "Our DFT code, r²SCAN single point, 2 runs (14 atoms): 30 s (50 k-points, spin-polarised) and 44 s (196 k-points) on 4 vCPUs (Intel Xeon).", "Our DFT code, r²SCAN relaxation (14 atoms, 50 k-points, 6 steps): 15 s on 4 vCPUs (Intel Xeon).", "Our DFT code, r²SCAN single point with band energies, 2 runs (14 atoms, 50 k-points): 23 s (bands at 10 k-points) and 24 s (bands at 41 k-points) on 4 vCPUs (Intel Xeon).", "Together these used 9.7 vCPU-minutes."]}}